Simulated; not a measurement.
{"step": "Rh(hfac)(CO)2* → Rh(CF3C(O)CC(CF3)O)(CO)2* + H*", "covered_by": "C2H5*, 7 in the cell, or 4.5 a nm²", "abbreviations": {"hfac": "hexafluoroacetylacetonate, C5HO2F6"}, "face": "Rh(111)", "about": "Part of a network of reactions for the thermal atomic layer deposition of Rh on itself. The slab was cut from the crystal at rev-vdW-DF2's lattice (a = 3.811 Å), and is 6.6 Å thick, with its lowest 50% of atoms held. In rev-vdW-DF2's tests of this slab with Cl, CO and an adatom, a finer k-mesh than the energies' moved an energy of adsorption by up to 0.01 eV (0.6%), a wider cell (where the site was the same) by 0.04 eV (2.1%), and more held layers by 0.06 eV (3.0%), where the percentages are of those energies' mean size. The clean slab has no moment in rev-vdW-DF2, but r²SCAN+rVV10 has a magnetic state that is 3 meV an atom lower, which isn't used.", "method": "Plane-wave PAW DFT in our DFT code. rev-vdW-DF2 made the structures and vibrations, from starts that learned potentials proposed, and r²SCAN+rVV10, optB88-vdW and RPBE are single points on those structures. optB88-vdW is close kin to rev-vdW-DF2, so their agreement shows little. RPBE has no dispersion, so it binds large fragments too weakly, to the slab and to each other. A star marks what is adsorbed. Energies are electronic, with no zero-point energy unless they say so. PET-MAD ran with D3 dispersion. The slab is Rh100, with its lowest 50 atoms held, in a cell of 1.57 nm² by 25 Å, with a dipole correction. Its k-mesh is 2×2 shifted for structures and 3×3 for energies, which are extrapolated from a Gaussian smearing of 0.2 eV. Each energy had a search for lower electronic states. rev-vdW-DF2's also tested for a magnet, and the other methods have spin only where it found one. In a bond or a structure the slab's atoms are marked (s) and the layer's (l), and z is from the slab's highest atom under the layer alone. Atoms count as bonded within 1.22 times the sum of their covalent radii plus 0.1 Å, and hollows of different stacking aren't told apart. Wavenumbers are with the slab held still, so by the reduced mass the stretch of a bond to one of its atoms is too low, by up to about half where that atom is much the lighter. The layer is held still too, so the stretch of a heavy atom's bond to one of its light atoms can be several times too low. The layer's copies are spectators, and whatever the equation names is added to them. Every structure has that same count, which stay whole on the slab but are arranged anew, and its energy is taken against the layer alone, as its own search arranged it, which needn't be the lowest way. What is added can squeeze the spectators into the rest of a small cell, which can cost more than on a wide face at this coverage. Only a metal atom that is added, bare or in a complex, may bond to spectators, and not if one of its ligands is their like. Any other bond to one counts as another species, and so as another step. Whether such a layer would form, or last at a process's temperature, isn't tested here. Each reactant and product is at its lowest found, in a cell of its own with the whole layer. But Rh(hfac)(CO)2* was sought by landing the free molecule, so a lower form may lie behind a barrier. A path may pass through such a form, and the values still count from the given one.", "the_layer_alone_in_rev-vdW-DF2": {"copies_by_their_bonds": {"C to 1 Rh": 7}}, "search": "The learned potential PET-MAD began 18 scans and 40 guesses with the bonds half made, tried tops in 112 further arrangements of the spectators, and refined the lowest. DFT tried 1 of its lowest paths, and a lower one may exist. Moves between sites, of the spectators too, are taken to be faster than the step.", "known_errors": ["Against 15 barriers of small molecules on Ru, Rh, Ir and NiAl, derived from measurements (three are those of functionals that match molecular beams, one of them RPBE), the mean absolute error was 0.41 eV (46% of the mean size) in rev-vdW-DF2, 0.50 (55%) in r²SCAN+rVV10, 0.35 (39%) in optB88-vdW and 0.16 (18%) in RPBE. On average rev-vdW-DF2 put the 7 from the gas 0.56 eV (77%) too low, the 5 splittings on the surface 0.29 eV (31%) too low and the 3 recombinations 0.28 eV (22%) too high. In rev-vdW-DF2, 29 differences between them of over 0.2 eV (0.87 on average) were 58% off, and 86% had the right sign. So rev-vdW-DF2 missed our pass mark (0.2 eV and 25%, with differences under 50% off and 85% right in sign). RPBE met it. Trends between faces are barely tested. No measured case had a halogen, a precursor or a large ligand, or was on Mo or a silicide.", "In all 26 whole reactions that were checked against tabulated enthalpies (of metal halides, carbonyls and RuO₄), all four methods put the way from the gaseous precursor to the film too far uphill, by a mean 1.6 to 1.9 eV a molecule (47% to 57% of the mean size). Their spread doesn't show this error, and how it's shared among the steps is unknown.", "That check is of clean faces. Among spectators only two values were checked, water's binding among O on Ru and CO's barrier to burning among O on Rh (with 0.44 of a layer, against the measured 0.5), and the mean absolute error was 0.18 eV (20% of the mean size) in rev-vdW-DF2, 0.33 (37%) in r²SCAN+rVV10, 0.18 (21%) in optB88-vdW and 0.27 (30%) in RPBE. These are too few for a pass.", "A lower arrangement may exist. A fragment that is no step's reactant has seldom had such a start.", "Of 161 random states and tops on covered faces, a search twice as long from another seed found one lower by over 0.1 eV for 29 (18%), by 1.12 eV at most, and only a higher one for 25. It found one for 1 of the 2 that had none.", "In 14 random cases with no spin in the narrower cells, VASP's r²SCAN+rVV10 gave the saddles' heights over their two ends within 0.008 eV of this program's on average (1.0% of their mean size), and 0.04 eV at worst."], "outcome": "The top is a saddle that was converged on DFT's forces, with a negative curvature along its mode. DFT relaxations from its two sides gave the structures before and after it. Those could stop at 0.05 eV/Å, so either may be a shelf and no true minimum.", "top_above_the_reactants_eV": {"covered": {"rev-vdW-DF2": 1.57, "r²SCAN+rVV10": 1.47, "optB88-vdW": 1.71, "RPBE": 2.58, "range": "1.11 eV, 61% of their mean size (0.24 eV without RPBE)"}, "clean": {"rev-vdW-DF2": 1.36, "r²SCAN+rVV10": 1.48, "optB88-vdW": 1.49, "RPBE": 1.28}}, "top_above_the_free_molecule_eV": {"covered": {"rev-vdW-DF2": -0.74, "r²SCAN+rVV10": -1.48, "optB88-vdW": -0.69, "RPBE": 3.42, "range": "4.90 eV, 310% of their mean size (0.79 eV without RPBE)", "signs": "differ, but only by RPBE's"}, "clean": {"rev-vdW-DF2": -2.02, "r²SCAN+rVV10": -2.78, "optB88-vdW": -1.92, "RPBE": 0.88}}, "rise_of_the_top_from_the_clean_face_eV": {"rev-vdW-DF2": 1.28, "r²SCAN+rVV10": 1.3, "optB88-vdW": 1.23, "RPBE": 2.54, "range": "1.31 eV, 83% of their mean size (0.07 eV without RPBE)", "signs": "agree"}, "entrance": "PET-MAD pressed the molecule through the layer onto the slab and lifted it off in several ways, and DFT relaxed only the highest point of the lowest one or two, with the height of its centre held and springs that keep its bonds from stretching far, which can raise it. A point whose layer then moved by over 0.8 Å is passed over, so the easiest way in may be lower. It lay 4.8 Å from the slab, and at -0.11 eV against the free molecule in rev-vdW-DF2. So no clear barrier over the gas was seen, but the potential may hide one further in. The layer moved by up to 0.6 Å in that relaxation, so a point further in may lie higher.", "rates": {"about": "By transition-state theory, at kT/h over the highest in free energy of the top and the two sides, with no tunnelling, diffusion or count of equivalent paths. Where two fragments meet, a constant is per site, and is to be multiplied by both coverages. The adsorbate's atoms vibrate harmonically on a rigid slab, with imaginary modes and those under 50 cm⁻¹ raised to that, which understates the entropy of what is loosely bound. They leave out the layer's own vibrations and the entropy of its arrangements. The products apart have no energy here, so no rise to them is counted.", "°C": [200, 300, 400], "forward": {"rev-vdW-DF2_zero_point_change_to_the_top_eV": -0.23, "rev-vdW-DF2_prefactor_over_the_top_at_300_°C_per_s": "6.4e+11", "log10_rate_constant_per_s": {"rev-vdW-DF2": [-2.5, 0.1, 1.9], "r²SCAN+rVV10": [-1.4, 0.9, 2.6], "optB88-vdW": [-4.0, -1.2, 0.8], "RPBE": [-13.3, -8.9, -5.7], "range": [11.9, 9.8, 8.3], "range_without_RPBE": [2.6, 2.1, 1.8]}}, "from_the_gas": {"about": "Of an ideal gas that is trapped at every collision, and then either leaves or takes this step, on 15 sites a nm². It assumes a free way to where the path begins, which may be a ready hole in the layer, so the real chance may be orders of magnitude lower.", "collisions_per_site_and_s_at_10_Pa": [4200.0, 3800.0, 3500.0], "log10_chance_per_collision_if_the_way_in_is_free": {"rev-vdW-DF2": [0.0, -0.1, -0.5], "r²SCAN+rVV10": [0.0, 0.0, 0.0], "optB88-vdW": [0.0, -0.1, -0.7], "RPBE": [-41.8, -35.7, -31.4], "range": [41.8, 35.7, 31.4], "range_without_RPBE": [0.0, 0.1, 0.7]}}}, "in_rev-vdW-DF2": {"apart": {"Rh(hfac)(CO)2*": "Rh to 3 Rh; C to 1 Rh (×2)"}, "along_the_path": {"before": {"eV_against_the_top_on_the_structures_mesh": -0.16, "parting_C8–H9_Å": 1.16, "bonded": "Rh to 3 Rh; C to 1 Rh (×2); O to 1 Rh (×2); H to 1 Rh"}, "top": {"eV_against_the_top_on_the_structures_mesh": 0.0, "parting_C8–H9_Å": 1.5, "bonded": "Rh to 3 Rh; C to 1 Rh (×2); O to 1 Rh (×2); H to 2 Rh"}, "after": {"eV_against_the_top_on_the_structures_mesh": -0.21, "parting_C8–H9_Å": 2.15, "bonded": "Rh to 3 Rh; C to 1 Rh (×2); O to 1 Rh (×2); H to 3 Rh"}}, "at_the_top": {"bonds_to_the_slab_Å": {"Rh1–Rh(s)": [2.6, 2.73, 2.76], "C2–Rh(s)": [1.93], "O6–Rh(s)": [2.1], "C8–Rh(s)": [2.16], "H9–Rh(s)": [1.78, 1.95], "O11–Rh(s)": [2.08]}, "own_bonds_Å": {"Rh1–C2": 2.1, "C2–O3": 1.18, "Rh1–C4": 1.88, "C4–O5": 1.16, "O6–C7": 1.27, "Rh1–C8": 2.13, "C7–C8": 1.44, "Rh1–C10": 2.24, "C8–C10": 1.47, "C10–O11": 1.3, "C10–C12": 1.55, "C12–F13": 1.34, "C12–F14": 1.36, "C12–F15": 1.35, "C7–C16": 1.55, "C16–F17": 1.35, "C16–F18": 1.35, "C16–F19": 1.35}, "bader_charge_e": -1.08, "bader_charges_e": {"Rh1": 0.36, "C2": 0.84, "O3": -1.11, "C4": 0.95, "O5": -1.1, "O6": -1.06, "C7": 0.79, "C8": -0.23, "C10": 0.69, "O11": -1.03, "C12": 1.77, "F13": -0.63, "F14": -0.62, "F15": -0.63, "C16": 1.77, "F17": -0.62, "F18": -0.62, "F19": -0.63}, "work_function_eV": {"the_layer_alone": 4.4, "with_it": 5.07}, "wavenumbers_cm-1": "801i 37 55 62 69 91 96 106 114 116 135 138 145 154 162 176 182 194 231 256 270 284 343 368 386 405 442 451 463 469 471 477 491 493 508 537 545 575 636 646 671 696 736 837 1032 1056 1089 1099 1126 1151 1176 1230 1249 1307 1385 1792 1976", "to_the_nearest_spectators_Å": ["O6–H(l) 2.12", "H9–H(l) 2.21", "O11–H(l) 2.24"], "structure_Å": "Rh1 0.00 0.00 2.10; C2 1.62 1.32 1.92; O3 2.19 1.85 2.81; C4 0.64 -0.78 3.68; O5 1.01 -1.13 4.72; O6 -0.44 3.32 1.97; C7 -1.04 2.45 2.67; C8 -1.68 1.30 2.10; H9 -2.66 1.67 1.02; C10 -2.17 0.03 2.68; O11 -2.82 -0.82 1.94; C12 -2.55 -0.24 4.16; F13 -1.64 0.15 5.07; F14 -3.72 0.38 4.44; F15 -2.74 -1.57 4.35; C16 -1.06 2.86 4.17; F17 -0.14 2.21 4.90; F18 -2.29 2.67 4.72; F19 -0.78 4.18 4.30; Rh(s) 0.07 -1.28 -0.16; Rh(s) -1.34 1.10 -0.02; Rh(s) 1.44 1.10 0.01; Rh(s) -0.02 3.44 -0.08; Rh(s) -4.09 1.10 -0.17; Rh(s) -2.69 -1.23 -0.09; H(l) -1.70 5.00 2.33; H(l) -3.51 3.51 1.92; H(l) -4.56 -2.19 2.23"}}, "notes": ["In RPBE the reactant lies above the free molecule at this structure, so barriers and rates from that state mean little there."], "run_times": ["a search for a fragment's layers with the learned potential PET-MAD (212 atoms): 8,177 s on 16 vCPUs (AMD EPYC).", "anneals by molecular dynamics, and relaxations with a learned potential, and not DFT (149 atoms): 92 s on one shared H100.", "relaxations with a learned potential, and not DFT (149 atoms): 2 s on one shared H100.", "rev-vdW-DF2 relaxation of a slab in our DFT code, 4 runs (149 atoms): 174 to 1,814 s each on 16 vCPUs (AMD EPYC, Intel Xeon).", "rev-vdW-DF2 single point on a slab in our DFT code, with a search for lower electronic states, 3 runs (149 to 168 atoms): 129 to 2,530 s each on 16 vCPUs (AMD EPYC, Intel Xeon).", "a search for a fragment's poses with the learned potential PET-MAD (119 atoms): 3,265 s on 16 vCPUs (Intel Xeon).", "a search for a step's saddles with the learned potential PET-MAD, 2 runs (119 to 168 atoms): 797 to 4,371 s each on 16 vCPUs (AMD EPYC).", "a search for a fragment's poses among spectators with the learned potential PET-MAD (168 atoms): 2,334 s on 16 vCPUs (AMD EPYC).", "rev-vdW-DF2 search for a saddle and its ends in our DFT code, with the learned potential PET-MAD choosing the steps (168 atoms): 2,439 s on 16 vCPUs (Intel Xeon).", "r²SCAN+rVV10 single point on a slab in our DFT code, with a search for lower electronic states, 2 runs (149 to 168 atoms): 595 to 642 s each on 16 vCPUs (Intel Xeon).", "optB88-vdW single point on a slab in our DFT code, with a search for lower electronic states, 2 runs (149 to 168 atoms): 131 to 201 s each on 16 vCPUs (AMD EPYC, Intel Xeon).", "RPBE single point on a slab in our DFT code, with a search for lower electronic states, 2 runs (149 to 168 atoms): 252 to 294 s each on 16 vCPUs (Intel Xeon).", "rev-vdW-DF2 force constants of an adsorbate by finite differences in our DFT code, 4 runs (168 atoms): 1,216 to 2,454 s each on 16 vCPUs (AMD EPYC, Intel Xeon)."]}